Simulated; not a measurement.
{"fragment": "CH2", "formula": "CH2", "covered_by": "(MeCp)*, 3 in the cell, or 1.9 a nm²", "abbreviations": {"MeCp": "methylcyclopentadienyl, C6H7"}, "face": "Rh(111)", "about": "Part of a network of reactions for the thermal atomic layer deposition of Rh on itself. The slab was cut from the crystal at rev-vdW-DF2's lattice (a = 3.811 Å), and is 6.6 Å thick, with its lowest 50% of atoms held. In rev-vdW-DF2's tests of this slab with Cl, CO and an adatom, a finer k-mesh than the energies' moved an energy of adsorption by up to 0.01 eV (0.6%), a wider cell (where the site was the same) by 0.04 eV (2.1%), and more held layers by 0.06 eV (3.0%), where the percentages are of those energies' mean size. The clean slab has no moment in rev-vdW-DF2, but r²SCAN+rVV10 has a magnetic state that is 3 meV an atom lower, which isn't used.", "method": "Plane-wave PAW DFT in our DFT code. rev-vdW-DF2 made the structures and vibrations, from starts that learned potentials proposed, and r²SCAN+rVV10, optB88-vdW and RPBE are single points on those structures. optB88-vdW is close kin to rev-vdW-DF2, so their agreement shows little. RPBE has no dispersion, so it binds large fragments too weakly, to the slab and to each other. A star marks what is adsorbed. Energies are electronic, with no zero-point energy unless they say so. PET-MAD ran with D3 dispersion. The slab is Rh100, with its lowest 50 atoms held, in a cell of 1.57 nm² by 25 Å, with a dipole correction. Its k-mesh is 2×2 shifted for structures and 3×3 for energies, which are extrapolated from a Gaussian smearing of 0.2 eV. Each energy had a search for lower electronic states. rev-vdW-DF2's also tested for a magnet, and the other methods have spin only where it found one. In a bond or a structure the slab's atoms are marked (s) and the layer's (l), and z is from the slab's highest atom under the layer alone. Atoms count as bonded within 1.22 times the sum of their covalent radii plus 0.1 Å, and hollows of different stacking aren't told apart. Wavenumbers are with the slab held still, so by the reduced mass the stretch of a bond to one of its atoms is too low, by up to about half where that atom is much the lighter. The layer is held still too, so the stretch of a heavy atom's bond to one of its light atoms can be several times too low. The layer's copies are spectators, and whatever the equation names is added to them. Every structure has that same count, which stay whole on the slab but are arranged anew, and its energy is taken against the layer alone, as its own search arranged it, which needn't be the lowest way. What is added can squeeze the spectators into the rest of a small cell, which can cost more than on a wide face at this coverage. Only a metal atom that is added, bare or in a complex, may bond to spectators, and not if one of its ligands is their like. Any other bond to one counts as another species, and so as another step. Whether such a layer would form, or last at a process's temperature, isn't tested here.", "the_layer_alone_in_rev-vdW-DF2": {"copies_by_their_bonds": {"C to 1 Rh (×5)": 3}}, "known_errors": ["Against 9 binding energies of H, O and small molecules on Ru, Rh and Ir, derived from measurements, the mean absolute error was 0.33 eV (29% of the mean size) in rev-vdW-DF2, 0.49 (43%) in r²SCAN+rVV10, 0.33 (29%) in optB88-vdW and 0.29 (25%) in RPBE. In rev-vdW-DF2, all of them were too strong. RPBE's error is mostly that of NH₃ and two alkanes, which it binds too weakly or not at all. In rev-vdW-DF2, 7 differences between them of over 0.2 eV (0.61 on average) were 25% off, and 100% had the right sign. So rev-vdW-DF2 missed our pass mark (0.2 eV and 25%, with differences under 50% off and 85% right in sign). Trends between faces are barely tested. No measured case had a halogen, a precursor or a large ligand, or was on Mo or a compound.", "That check is of clean faces. Among spectators only two values were checked, water's binding among O on Ru and CO's barrier to burning among O on Rh (with 0.44 of a layer, against the measured 0.5), and the mean absolute error was 0.18 eV (20% of the mean size) in rev-vdW-DF2, 0.33 (37%) in r²SCAN+rVV10, 0.18 (21%) in optB88-vdW and 0.27 (30%) in RPBE. These are too few for a pass.", "A lower arrangement may exist. A fragment that is no step's reactant has seldom had such a start.", "Of 161 random states and tops on covered faces, a search twice as long from another seed found one lower by over 0.1 eV for 29 (18%), by 1.12 eV at most, and only a higher one for 25. It found one for 1 of the 2 that had none.", "In 14 random cases with no spin in the narrower cells, VASP's r²SCAN+rVV10 gave the saddles' heights over their two ends within 0.008 eV of this program's on average (1.0% of their mean size), and 0.04 eV at worst."], "search": "The learned potential PET-MAD relaxed 73 starts, and then 48 changes to the lowest. Some were set aside, as a spectator broke up (10 starts); it bonded to a spectator (4 starts). Another learned potential relaxed the lowest again. DFT relaxed 4 of the proposed structures.", "reaction": "CH4(g) → CH2* + H2(g)", "its_energy_eV": {"covered": {"rev-vdW-DF2": 0.76, "r²SCAN+rVV10": 0.75, "optB88-vdW": 0.83, "RPBE": 1.26, "range": "0.51 eV, 57% of their mean size (0.08 eV without RPBE)", "signs": "agree"}, "clean": {"rev-vdW-DF2": 0.66, "r²SCAN+rVV10": 0.62, "optB88-vdW": 0.75, "RPBE": 1.19}}, "rise_from_the_clean_face_eV": {"rev-vdW-DF2": 0.1, "r²SCAN+rVV10": 0.13, "optB88-vdW": 0.08, "RPBE": 0.07, "range": "0.06 eV, of values near zero (0.05 eV without RPBE)", "signs": "agree"}, "in_rev-vdW-DF2": {"bonded": "C to 3 Rh; H to 1 Rh", "bonded_on_the_clean_face": "C to 3 Rh; H to 1 Rh", "bonds_to_the_slab_Å": {"C1–Rh(s)": [2.02, 2.02, 2.16], "H3–Rh(s)": [1.8]}, "own_bonds_Å": {"C1–H2": 1.1, "C1–H3": 1.21}, "bader_charge_e": -0.32, "bader_charges_e": {"C1": -0.37, "H2": 0.06, "H3": -0.01}, "work_function_eV": {"the_layer_alone": 3.85, "with_it": 3.79}, "wavenumbers_cm-1": "242 334 411 507 602 682 1479 1937 2927", "to_the_nearest_spectators_Å": ["H3–H(l) 2.88", "H2–H(l) 3.32", "C1–H(l) 3.89"], "structure_Å": "C1 0.00 0.00 1.21; H2 0.43 0.25 2.20; H3 -1.00 -0.59 1.57; Rh(s) -1.45 -0.84 -0.15; Rh(s) 1.27 -0.84 -0.12; Rh(s) -0.11 1.52 -0.11; H(l) -3.71 -1.01 2.42; H(l) 0.89 3.53 2.43; H(l) 2.51 -2.71 2.43"}, "notes": ["Some of the clean face's values are from a cell of another width."], "run_times": ["a search for a fragment's layers with the learned potential PET-MAD (191 atoms): 3,828 s on 16 vCPUs (AMD EPYC).", "anneals by molecular dynamics, and relaxations with a learned potential, and not DFT (139 atoms): 109 s on one shared H100.", "relaxations with a learned potential, and not DFT, 2 runs (139 to 142 atoms): 2 s each on one shared H100.", "rev-vdW-DF2 relaxation of a slab in our DFT code, 9 runs (139 to 142 atoms): 216 to 622 s each on 16 vCPUs (AMD EPYC, Intel Xeon).", "a run of our DFT code that needed more memory (139 atoms): 1,418 s on 16 vCPUs (AMD EPYC).", "rev-vdW-DF2 single point on a slab in our DFT code, with a search for lower electronic states (139 atoms): 635 s on 32 vCPUs (AMD EPYC).", "a search for a fragment's poses with the learned potential PET-MAD (103 atoms): 227 s on 16 vCPUs (Intel Xeon).", "a search for a fragment's poses among spectators with the learned potential PET-MAD (142 atoms): 407 s on 16 vCPUs (AMD EPYC).", "rev-vdW-DF2 single point on a slab in our DFT code, with a search for lower electronic states, 4 runs (139 to 142 atoms): 92 to 2,501 s each on 16 vCPUs (AMD EPYC, Intel Xeon).", "r²SCAN+rVV10 single point on a slab in our DFT code, with a search for lower electronic states, 2 runs (139 to 142 atoms): 379 to 1,041 s each on 16 vCPUs (AMD EPYC, Intel Xeon).", "optB88-vdW single point on a slab in our DFT code, with a search for lower electronic states, 2 runs (139 to 142 atoms): 159 to 456 s each on 16 vCPUs (Intel Xeon).", "RPBE single point on a slab in our DFT code, with a search for lower electronic states, 2 runs (139 to 142 atoms): 117 to 280 s each on 16 vCPUs (AMD EPYC, Intel Xeon).", "rev-vdW-DF2 force constants of an adsorbate by finite differences in our DFT code (142 atoms): 576 s on 16 vCPUs (AMD EPYC)."]}